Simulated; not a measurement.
{"formula": "KCuO", "space_group": "I4/mmm", "property": "large polarons", "method": {"name": "r²SCAN, by Fröhlich's model and Feynman's solution of it, from the band masses, the Born charges and the vibrations at Γ", "program": "dft", "known_error": "In our tests on six simple semiconductors and halides, the electrons' coupling lay within 20% of the value that follows from measurements in five (listed by Devreese, arXiv:cond-mat/0004497) and was half of it in CuCl (whose measured phonon we took from memory), and holes, edges of d or f bands and compounds of Pb, Bi or Po weren't tested."}, "notes": ["Masses are in electron masses, at the polar phonons' energy from each band edge, and α is the Fröhlich coupling. The model leaves out short-range forces, which can trap a carrier whatever its α.", "Here k is in the reciprocal vectors of the cell that is given.", "The remaining notes are on the crystal's structure and ground state.", "r²SCAN puts Cu's and Ag's filled d levels too high, so such a compound's gap is typically 0.8 to 1.5 eV too narrow, and can close."], "caution": "Some of these results are doubtful; see the notes after them.", "structure": {"cell": {"a": 9.246, "c": 5.487}, "sites": [["K", "8i", 0.3105, 0, 0], ["Cu", "8h", 0.3609, 0.3609, 0], ["O", "8j", 0.2218, 0.5, 0]], "relaxed_in": "r²SCAN", "starting_structure": "a measured one from the Crystallography Open Database"}, "values": {"electron_frohlich_coupling": 2.11, "electron_polaron_binding_meV": 62, "electron_polaron_mass_m_e": 0.93, "hole_frohlich_coupling": 6.19, "hole_polaron_binding_meV": null, "hole_polaron_mass_m_e": null, "mean_longitudinal_polar_phonon_meV": 28}, "ground_state": {"method": "r²SCAN", "program": "dft", "energy_above_hull_meV_per_atom": 0, "magnetic_order": "none"}, "notes_on_the_results": {"notes": ["ε∞ is 3.68 and ε₀ is 6.23, and 1/ε∞ − 1/ε₀, as a mean over directions, is 0.112. The longitudinal polar modes that screen most lie between 20 and 79 meV. One mean stands for them only roughly.", "Electrons, at Γ: the conductivity mass is 0.57, and α uses ⟨√m⟩² = 0.67. Summed over the polar modes, α is 2.11, and with a mean phonon of 28 meV the length √(ħ/2mω) is 14.2 Å. The polaron is bound by 61.5 meV, and its mass is 0.93. With the band's anisotropy, the coupling is taken to add to the polaron's mass as α = 2.46 would in a round band. By direction and band, the masses run from about 0.41 to 2.9 or more, so one mass stands for them only roughly. Another valley at a point near k = (0, 0, 0.38), 0.06 eV further from the gap, is left out.", "Holes, at the zone-boundary point k = (1, 0, 0): the conductivity mass is 5.0, and α uses ⟨√m⟩² = 6.1. Summed over the polar modes, α is 6.19, and with a mean phonon of 29 meV the length √(ħ/2mω) is 4.7 Å. The polaron is bound by 199 meV, and its mass is 120. With the band's anisotropy, the coupling is taken to add to the polaron's mass as α = 7.60 would in a round band. By direction and band, the masses run from about 2.5 to 15 or more, so one mass stands for them only roughly. The polaron's binding and mass count as no value, since so strongly coupled a carrier may well trap itself and hop, which a large polaron's model doesn't describe."]}, "run_times": {"this_property": ["r²SCAN DFPT Γ-point phonons, permittivity and Born charges with their ground state (12 atoms, 81 k-points, further k-points of its own for the field's response): 32 s on 16 vCPUs (AMD EPYC).", "r²SCAN single point with band energies, 5 runs (12 atoms, 45 k-points): from 7 s (bands at 5 k-points) to 18 s (bands at 49 k-points) on 4 vCPUs (AMD EPYC), summing to 61 s.", "Together these used 13 vCPU-minutes."]}}